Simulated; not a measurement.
{"formula": "Y2OSe2", "space_group": "Pnma", "property": "relaxed structure and formation energy", "method": {"name": "r²SCAN", "program": "dft", "known_error": "On compounds other than oxides and halides in our tests, it missed measured formation enthalpies by 0.06 eV per atom and volumes by 1.6% on average. Its competing phases and elements may have used one too. Put on one zero, their energies agreed within 0.13 meV per atom in nine of ten, but about one magnetic run in fifty ended in another state."}, "notes": ["A learned potential took the relaxation's first steps, and DFT finished it. No distortion of lower symmetry was looked for, except any that an order of spins or orbitals brings, so the crystal may be unstable against one.", "The hull is built from a list of measured and predicted phases of these elements, in the same method. Most of those were relaxed by a learned potential and then loosely by DFT, which in a few left the potential's cell as it was.", "In our tests the cohesive energies of 22 transition metals missed by 0.4 eV per atom on average, and a compound carries its elements' errors in proportion.", "A label such as Y1 counts that element's sites, in the structure's order.", "The formation energy is relative to hcp Y (ferromagnetic in r²SCAN, unlike the real metal; the moments lower that metal by about 40 meV per Y atom), O₂ molecules and trigonal Se.", "The gap in r²SCAN is typically 20 to 30% too narrow, by our tests."], "structure": {"cell": {"a": 16.098, "b": 3.911, "c": 6.992}, "sites": [["Y", "4c", 0.0381, 0.25, 0.1963], ["Y", "4c", 0.1593, 0.25, 0.759], ["O", "4c", 0.0301, 0.25, 0.8729], ["Se", "4c", 0.318, 0.25, 0.5512], ["Se", "4c", 0.402, 0.25, 0.0108]], "relaxed_in": "r²SCAN", "before_relaxation": {"source": "a guess, made by putting other elements into another crystal's structure, and relaxing or resizing it with learned potentials", "space_group": "Pnma", "cell": {"a": 16.093, "b": 3.914, "c": 6.992}, "sites": [["Y", "4c", 0.037, 0.25, 0.1971], ["Y", "4c", 0.1604, 0.25, 0.7617], ["O", "4c", 0.0305, 0.25, 0.8724], ["Se", "4c", 0.3177, 0.25, 0.5533], ["Se", "4c", 0.4011, 0.25, 0.0113]]}}, "values": {"formation_energy_eV_per_atom": -2.796, "energy_above_hull_meV_per_atom": 13, "cohesive_energy_eV_per_atom": 6.02, "band_gap_eV": 2.19, "gap_is_direct": true, "least_direct_gap_eV": 2.19, "density_g_per_cm3": 5.31, "volume_Å3_per_atom": 22.01, "magnetic_order": "none", "dimensions_of_bonding": 3, "is_polar": false, "nearest_neighbours_Å": {"Y–O": 2.23, "Y–Se": 2.79}, "neighbours": {"Y1": "3 O (1 at 2.26 and 2 at 2.29 Å) and 5 Se (1 at 3.00, 2 at 3.10 and 2 at 3.20 Å) [1 more Se at 3.94 Å]", "Y2": "1 O at 2.23 Å and 5 Se (2 at 2.79, 2 at 2.85 and 1 at 2.94 Å) [YOSe₅ octahedron, angles 82 to 104°]", "O": "4 Y (1 at 2.23, 1 at 2.26 and 2 at 2.29 Å)", "Se1": "5 Y (2 at 2.85, 1 at 2.94 and 2 at 3.20 Å)", "Se2": "5 Y (2 at 2.79, 1 at 3.00 and 2 at 3.10 Å)"}, "shortest_distances_of_other_pairs_Å": {"Y–Y": 3.59}, "lowest_mixture_of_other_formulas": [{"formula": "Y2Se3", "space_group": "Fddd", "share_of_atoms": 0.5, "formation_energy_eV_per_atom": -2.198, "structure_is_from": "the Materials Project"}, {"formula": "Y2O2Se", "space_group": "P-3m1", "share_of_atoms": 0.5, "formation_energy_eV_per_atom": -3.421, "structure_is_from": "the Materials Project"}], "energy_above_that_mixture_meV_per_atom": 13}, "notes_on_the_results": {"notes": ["Through its 3 O and 5 Se, Y1 shares faces with 3 Y, edges with 7 Y, and corners with 6 Y. Through its 1 O and 5 Se, Y2 shares a face with 1 Y, edges with 5 Y, and corners with 10 Y (Y–Se–Y 118 to 173°).", "An estimate puts this formula's other structure higher. It rests on a stored DFT result in the DFT code's r²SCAN+rVV10, shifted by a fit to the scale of the DFT code's r²SCAN. Only the shift depends on a structure that a learned potential relaxed. The nearest is in space group P2_1/c, and is estimated to lie about 15 meV per atom higher.", "The relaxed crystal is itself among the listed phases, one built by analogy with a form of Gd₂OSe₂.", "No moments survive from a start with parallel spins.", "The band gap is direct, at Γ."]}, "run_times": {"relaxation_and_ground_state": ["The learned potential PET-MAD, first guess at the structure, which DFT may not use (20 atoms): 17 s on 4 vCPUs (AMD EPYC).", "r²SCAN single point, 2 runs (20 atoms): 28 s (24 k-points, spin-polarised) and 33 s (100 k-points) on 4 vCPUs (AMD EPYC).", "r²SCAN relaxation (20 atoms, 24 k-points, 6 steps): 16 s on 16 vCPUs (AMD EPYC).", "r²SCAN single point with band energies (20 atoms, 24 k-points, bands at 57 k-points): 15 s on 16 vCPUs (AMD EPYC).", "r²SCAN single point with band energies (20 atoms, 24 k-points, bands at 4 k-points): 15 s on 4 vCPUs (AMD EPYC).", "Together these used 14 vCPU-minutes."]}}